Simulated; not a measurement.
{"formula": "Cu2AgZn", "space_group": "Pmmn", "property": "optical response and colour of a metal", "method": {"name": "r²SCAN", "program": "dft", "known_error": "In our tests on 21 metals, its reflectance near 633 nm missed the measured one by 4 percentage points in the median, but by 19 to 28 in copper, TiN and AuAl₂, and in an earlier test by 38 in VN."}, "notes": ["The spectrum is that of independent particles, without local fields or spin–orbit coupling. The free electrons' damping isn't calculated, but taken as 0.1 eV. The transitions between bands are smeared by 0.1 eV, and their lifetimes, which would smooth peaks and dips, are left out.", "A reflectance is a flat surface's at normal incidence, and the colour is that of its mirror reflection in daylight. They and ε are means over polarisations. The film is free-standing and has that mean ε, and the sunlight is AM1.5G. The sphere is far smaller than the wavelength, and a value for a range is a mean over photon energy.", "r²SCAN puts the filled d bands of Cu and Ag too high, so any transitions from them begin too low, in a true metal by some tenths of an eV.", "The lowest plasmon is taken as the first energy at which ε₁ rises through zero with an ε₂ under 2, or under 5 if that zero is sharp."], "values": {"unscreened_plasma_energy_of_free_electrons_eV": 8.46, "least_unscreened_plasma_energy_over_polarisations_eV": 7.86, "polarisation_of_plasmon_and_onset": "along a", "lowest_plasmon_eV": null, "interband_onset_eV": null, "reflectance_percent": {"450 nm": 65, "550 nm": 83, "633 nm": 89, "650 nm": 90}, "permittivity_at_633_nm": {"ε1": -20, "ε2": 6.4}, "interband_ε2": {"0.5 eV": 19, "0.75 eV": 15, "1 eV": 20, "1.25 eV": 24, "1.5 eV": 19, "2 eV": 5.1, "3 eV": 4.9, "5 eV": 4.2}, "plasmonic_quality_−ε1/ε2_at_633_nm": 3.2, "colour_CIELAB": {"L*": 93, "a*": 0, "b*": 14, "C*": 14}, "sunlight_absorbed_by_an_opaque_piece_percent": 17, "daylight_through_a_10_nm_film_percent": 41, "width_of_hyperbolic_range_eV": 0.0, "absorption_of_a_small_sphere_in_water_um2_per_um3": {"400 to 700 nm": 27, "700 to 1350 nm": 1.5}, "mean_interband_ε2_from_800_to_2500_nm": 19}, "structure": {"origin_choice": 2, "cell": {"a": 4.306, "b": 5.304, "c": 4.705}, "sites": [["Cu", "4e", 0.25, 0.0014, 0.1538], ["Ag", "2a", 0.25, 0.25, 0.6533], ["Zn", "2b", 0.25, 0.75, 0.6895]], "relaxed_in": "r²SCAN", "starting_structure": "a calculated one from the Open Quantum Materials Database"}, "ground_state": {"method": "r²SCAN", "program": "dft", "energy_above_hull_meV_per_atom": 74, "magnetic_order": "none"}, "notes_on_the_results": {"notes": ["The free electrons' plasma energy is 8.46 eV (9.4 along a, 8.0 along b and 7.9 along c). The plasmon is given for light polarised along a, where the crystal conducts best. That polarisation's ε₁ first rises through zero at 8.92 eV, but with an ε₂ of 2.1 that is too damped to count as a plasmon. With such a loss a zero counts only if its width is under a fifth of its energy, and this one's width is 6.93 eV. That polarisation has no plasmon up to 22 eV.", "Up to 8 eV, the mean ε₂ of the transitions between bands has local peaks of 24 at 1.3 eV and 7.1 at 3.9 eV. For light polarised along a, the ε₂ of the transitions between bands is already over 1 at 0.3 eV, the lowest energy that is looked at, so no onset is given. But it falls under 1 higher up. Counting only energies below 5 eV, it stays there longest from 1.24 eV, and that stretch ends at 2.04 eV.", "At 633 nm, depending on the polarisation, it reflects 95% along a, 86% along b and 87% along c, a contrast of 9 points.", "The absorption of a small sphere of it in water has no strong, clear peak between 0.5 and 5 eV, but rises to 117 μm² per μm³ by 5 eV. The sphere's plasmon needs ε₁ near −3.5 and a small ε₂."]}, "run_times": {"this_property": ["r²SCAN single point with independent-particle optics (8 atoms, 560 k-points, 280-point k-mesh for the optics, 107 bands, k·p interpolation between the k-points): 2.2 min on 4 vCPUs (Intel Xeon)."]}}